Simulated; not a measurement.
{"formula": "Y4SiBr6", "space_group": "Pbam", "property": "relaxed structure and formation energy", "method": {"name": "r²SCAN+rVV10", "program": "dft"}, "notes": ["A learned potential took the relaxation's first steps, and DFT finished it. No distortion of lower symmetry was looked for, except any that an order of spins or orbitals brings, so the crystal may be unstable against one.", "The hull is built from a list of measured and predicted phases of these elements, in the same method. Most of those were relaxed by a learned potential and then loosely by DFT, which in a few left the potential's cell as it was.", "In our tests the cohesive energies of 22 transition metals missed by 0.4 eV per atom on average, and a compound carries its elements' errors in proportion.", "The states at the Fermi level are averaged over about 0.1 eV.", "A label such as Y1 counts that element's sites, in the structure's order.", "Our list of phases has no other structure of this formula, so none was compared."], "structure": {"cell": {"a": 13.069, "b": 13.861, "c": 4.028}, "sites": [["Y", "4g", 0.1198, 0.1596, 0], ["Y", "4h", 0.1188, 0.9207, 0.5], ["Si", "2a", 0, 0, 0], ["Br", "4g", 0.2564, 0.8364, 0], ["Br", "4h", 0.0019, 0.2592, 0.5], ["Br", "4h", 0.2414, 0.5883, 0.5]], "relaxed_in": "r²SCAN+rVV10", "before_relaxation": {"source": "a guess, made by putting other elements into another crystal's structure, and relaxing or resizing it with learned potentials", "space_group": "Pbam", "cell": {"a": 13.136, "b": 13.872, "c": 4.054}, "sites": [["Y", "4g", 0.1233, 0.157, 0], ["Y", "4h", 0.116, 0.9176, 0.5], ["Si", "2a", 0, 0, 0], ["Br", "4g", 0.247, 0.8303, 0], ["Br", "4h", 0.0096, 0.2586, 0.5], ["Br", "4h", 0.2417, 0.583, 0.5]]}}, "values": {"formation_energy_eV_per_atom": -1.812, "energy_above_hull_meV_per_atom": 0, "cohesive_energy_eV_per_atom": 4.64, "band_gap_eV": 0.0, "states_at_fermi_level_per_eV_per_atom": 0.31, "unenhanced_sommerfeld_coefficient_mJ_per_K2_per_mol_of_atoms": 0.73, "density_g_per_cm3": 3.93, "volume_Å3_per_atom": 33.16, "magnetic_order": "none", "dimensions_of_bonding": 3, "is_polar": false, "nearest_neighbours_Å": {"Y–Si": 2.71, "Y–Br": 2.88}, "neighbours": {"Y1": "1 Si at 2.71 Å and 5 Br (2 at 2.88, 2 at 2.89 and 1 at 2.94 Å)", "Y2": "2 Si at 2.77 Å and 4 Br (2 at 2.94, 1 at 2.95 and 1 at 2.96 Å)", "Si": "6 Y (2 at 2.71 and 4 at 2.77 Å) [octahedron, angles 87 to 93°]", "Br1": "3 Y at 2.94 Å", "Br2": "3 Y (2 at 2.89 and 1 at 2.95 Å)", "Br3": "3 Y (2 at 2.88 and 1 at 2.96 Å)"}, "shortest_distances_of_other_pairs_Å": {"Y–Y": 3.8}, "lowest_mixture_of_other_formulas": [{"formula": "Y3SiBr3", "space_group": "I4_132", "share_of_atoms": 0.636, "formation_energy_eV_per_atom": -1.603, "structure_is_by_analogy": true}, {"formula": "YBr3", "space_group": "C2/m", "share_of_atoms": 0.364, "formation_energy_eV_per_atom": -2.13, "structure_is_from": "the Materials Project"}], "energy_above_that_mixture_meV_per_atom": -17}, "notes_on_the_results": {"notes": ["Through its 5 Br, Y1 shares edges with 2 Y, and corners with 6 Y (Y–Br–Y 83 to 132°). Through its 4 Br, Y2 shares corners with 8 Y (Y–Br–Y 83 to 132°). That count leaves out Si.", "The formation energy is relative to hcp Y (ferromagnetic in r²SCAN+rVV10, unlike the real metal; the moments lower that metal by about 40 meV per Y atom), diamond Si and solid Br₂.", "No lower state came from starting with parallel or opposed spins."], "on_the_method": {"known_error": "On compounds with a large volume per atom in our tests, it missed measured formation enthalpies by 0.06 eV per atom and volumes by 1.7% on average. Its competing phases and elements may have used any of our builds. Put on one zero, their energies agreed within 0.13 meV per atom in nine of ten, but about one magnetic run in fifty ended in another state."}}, "run_times": {"relaxation_and_ground_state": ["The learned potential PET-MAD, first guess at the structure, which DFT may not use (22 atoms): 12 s on 4 vCPUs (Intel Xeon).", "r²SCAN+rVV10 single point, 2 runs (22 atoms): 14 s (32 k-points, light settings) and 29 s (12 k-points, spin-polarised) on 4 vCPUs (AMD EPYC).", "r²SCAN+rVV10 single point, 10 runs: from 7 s to 27 s (both of those: 22 atoms, 32 k-points, spin-polarised, light settings) on 16 vCPUs, summing to 2.8 min.", "r²SCAN+rVV10 relaxation (22 atoms, 81 k-points, 6 steps): 24 s on 16 vCPUs (AMD EPYC).", "r²SCAN+rVV10 single point with band energies (22 atoms, 56 k-points, bands at 89 k-points): 26 s on 16 vCPUs (AMD EPYC).", "Together these used 62 vCPU-minutes."]}}